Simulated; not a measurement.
{"subject": "A step of wet etching: the Ge–H bond of GeH₂(SiH₃)–H, attacked in water by HO₂⁻, as an oxidant, with 3 further water molecules", "context": "The cluster is a free molecule that stands for one site of SiGe, with no lattice to hold it. The etchant is met in the SC-1 clean. Clusters and etchants are crossed systematically, so this needn't be a workable etch, and one step's rate isn't a film's etch rate.", "cluster_smiles": "[SiH3][GeH2:1][H:2]", "etchant_smiles": "[O-:3][OH:4]", "numbered_atoms": "1 is the centre, 2 leaves it, and 3 or an atom like it attacks, and parts from 4. Protons on N, O, S and halogens are free to move, so the names are of the starting forms.", "total_charge": -1, "method": {"search": "A learned potential (OrbMol-v2), with a correction for the solvent that we fitted to DFT, searched at random for the complexes, intermediates and saddles, with protons passing directly or by way of the other molecules. It kept only paths on which the named etchant breaks the named bond, though a water may bind the centre too, and which leave the cluster's other bonds whole. So an attack by another of the molecules, on another bond or on a capping group may be faster. Most of that search ran on a quicker network that we taught to copy the potential, which then refined the lowest. A further search sought only a 1,2-shift, in which the oxidant's O binds one end of the bond, and the other end moves on to it as the oxidant splits. All structures are closed shells, so no path by way of radicals, or of the solid's own electrons and holes, was searched.", "structures_and_vibrations": "B3LYP-D4 in PySCF, in a C-PCM continuum of water with SMD's radii (but at least 2 Å for metals), then converged the lowest candidates, followed each saddle downhill to both its ends by relaxations in short steps, and gave the vibrations, by differences of its forces. Its basis is def2-SVP on H to F, and def2-TZVP on heavier atoms without the main groups' f functions, with diffuse functions on N, chalcogens and halogens. Every structure, vibration and energy here is from DFT or beyond. ", "energies": "Final energies are single points by PySCF, in the def2-TZVPD basis with density fitting, in SMD's continuum of water at 25 °C, with SMD18's radii for Br and I and at least 2 Å for each metal. Elements past Kr have def2's scalar-relativistic core potentials, and there is no other relativity, no spin–orbit coupling and no counterpoise correction. The second continuum is C-PCM, with 1.2 times the van der Waals radii (1.32 Å for H, and at least 2.4 Å for metals) and no surface tensions. The values in a vacuum are on the same structures. There most ions with two or more negative charges don't bind their last electrons, which only the basis holds in. CCSD(T) is a composite estimate of its basis limit in a vacuum, with ωB97M-V's solvation energy added: Hartree–Fock in quadruple zeta, MP2's correlation extrapolated from triple and quadruple zeta (both by PySCF), and Psi4's DLPNO-CCSD(T) less its local MP2 in triple zeta, with its normal cut-offs, but for a tight one on pairs and looser ones on triples. The bases are jun-cc-pV(n+d)Z for H, B to F and Al to Cl, cc-pwCVnZ for the d block, and aug-cc-pwCVnZ less its highest diffuse shell for the heavier p block, with core potentials from Cu on. The d block's outer cores and the heavier p block's d shells are correlated, and other cores are frozen. On 14 small reactions of ours, the local approximation was 0.014 eV (0.6% of their mean size) from canonical CCSD(T) on average, and at most 0.04 eV (3%), and bound every complex a little too weakly.", "charges_and_bond_orders": "Charges, Wiberg's bond orders (both in intrinsic atomic orbitals) and frontier levels are ωB97M-V's in SMD. Atoms are numbered by their lines in that point's own structure, and angles are in degrees.", "free_energies": "A free energy adds to each method's energy the zero-point and thermal terms of a rigid rotor and harmonic oscillator, with Grimme's free-rotor entropy for soft modes, at 1 mol/L. Each state is the lowest arrangement that was found for it, with no symmetry number or entropy of conformers, so values are for one bond. Changes of conformer and of hydrogen bonds, the moves of protons away from an intermediate's centre or within the reactants' and products' complexes, and a metal's uptake of water are all taken to be fast.", "barriers_and_rates": "The barrier is the largest rise in free energy along the path, from the separate reactants, their complex, or any intermediate that is reached before that rise's top. B3LYP-D4, with estimated thermal terms, judges which minima off the path are so reached. But where such a minimum seemed deep enough to raise the barrier, and its way in lay within about 30 kJ/mol of that top, ωB97M-V at 25 °C settles it for all methods. Every method's barrier is along the path that is lowest by ωB97M-V, which needn't be its own lowest. Rates are Eyring's, with no tunnelling or recrossing. The continuum is that of pure water at 25 °C at every temperature, which is a rough stand-in for a hot or concentrated bath, and its own entropy is counted in the energy. Bringing molecules together costs a gas's entropy here, so a barrier from the separate reactants probably grows too fast with temperature, by roughly 15 kJ/mol in 100 K, and these rates give no reliable activation energy."}, "known_errors": "These calculations missed their check against measurements, in every method. On 31 measured rates of molecules in water, ωB97M-V's barriers are 13 kJ/mol (17%) off on average, which is over a hundredfold in rate. It orders 49 of 53 clearly different pairs of molecules' rates rightly, but its differences are about as far off as the measured ones are large. Against 19 etch rates of Si, Ge and their compounds, each taken as one site's barrier, it's 27 kJ/mol (30%) off, and orders only 16 of 21 clear pairs rightly, so it doesn't predict selectivities. Its 22 activation energies are 30 kJ/mol (51%) too low on average. No molecule tested an oxidation, fluoride's attack on Si, or any bond of Si or Ge but Si–O, and nothing tested HfO₂, ZrO₂, a low-k film or any III–V compound but AlN. For bonds of Ge, ωB97M-V rightly makes SiGe slower than Si in TMAH, but with a barrier 40 kJ/mol (46%) too high. That of Ge in H₂O₂ is 57 (83%) too high, which wrongly makes it slower than Si there, though it really etches far faster. In our oxidations by peroxides, ωB97M-V is on average 14 kJ/mol (about 12% of the barrier) above CCSD(T) at 100 highest saddles whose O–O is over 1.7 Å, by up to 49, but on average level with it at 292 shorter ones. So a barrier with a long O–O is probably too high, and its choice between two mechanisms with unlike O–O lengths is unreliable. The products' complex is the lowest oxidised form that was found, which may lie further steps beyond the last saddle. In our own tests, three new searches in place of the one, with an earlier and less thorough way of following them up, moved 102 barriers by 4 kJ/mol (6%) on average, 13 of them by over 10, and by at most 26. Converging and vibrating the structures again in a triple-zeta basis on every atom moved 21 smaller cases' barriers by 1.2 kJ/mol (1.4%) on average, and by at most 4. The forces leave out the grid's response. Adding it, on a finer grid, moved 34 structures' free energies by 0.3 kJ/mol on average (0.4% of a typical barrier), and by at most 3.", "separate_reactants": {"about": "The zero of every level is the cluster alone at 1 mol/L, and the etchant together with its waters at 1 mol/L, each in the continuum. The etchant's waters are arranged as in a further search, for forms with fewer hydrogen bonds, whose softer vibrations lower the free energy. ", "cluster": {"centre": "Ge2", "centre's_charge": 0.23, "centre's_neighbours": [{"atoms": "Ge2–H6", "group": "H, which leaves", "length_ang": 1.542, "bond_order": 0.97, "charge": -0.09}, {"atoms": "Ge2–Si1", "group": "SiH₃", "length_ang": 2.39, "bond_order": 1.01, "charge": 0.43, "angle_from_the_leaving_atom": 111}, {"atoms": "Ge2–H7", "group": "H", "length_ang": 1.542, "bond_order": 0.97, "charge": -0.09, "angle_from_the_leaving_atom": 108}, {"atoms": "Ge2–H8", "group": "H", "length_ang": 1.542, "bond_order": 0.97, "charge": -0.09, "angle_from_the_leaving_atom": 108}], "highest_filled_eV": -10.049, "lowest_empty_eV": 1.314}, "etchant_with_its_waters": {"molecules": "HO₂⁻ + 3 H₂O", "highest_filled_eV": -8.871, "imaginary_modes_counted_as_real_per_cm": ["54i"]}}, "mechanism": "oxidation in one step", "lowest_path_found": [{"point": "the reactants' complex", "molecules": "GeSiH₆ + HO₂⁻ + 3 H₂O", "free_energy_at_25_C_kJ_per_mol": {"PBE0-D3(BJ)": 46.4, "r²SCAN-D4": 42.7, "LC-ωPBE-D3(BJ)": 48.0, "CCSD(T)": 47.9}, "energy_without_thermal_terms_by_ωB97M-V_kJ_per_mol": -12.0, "centre": "Ge2", "centre's_charge": 0.22, "centre's_neighbours": [{"atoms": "Ge2–H3", "group": "H, which leaves", "length_ang": 1.541, "bond_order": 0.97, "charge": -0.09}, {"atoms": "Ge2–Si1", "group": "SiH₃", "length_ang": 2.388, "bond_order": 1.01, "charge": 0.43, "angle_from_the_leaving_atom": 112}, {"atoms": "Ge2–H12", "group": "H", "length_ang": 1.545, "bond_order": 0.97, "charge": -0.09, "angle_from_the_leaving_atom": 108}, {"atoms": "Ge2–H13", "group": "H", "length_ang": 1.541, "bond_order": 0.97, "charge": -0.09, "angle_from_the_leaving_atom": 109}]}, {"point": "saddle 1", "what": "Between the two ends of its descents, Ge2–O4 forms, H3–O4 forms, Ge2–H3 breaks and O4–O5 breaks.", "unstable_mode_per_cm": "785i", "that_mode_mostly_changes": ["H3–O4", "Ge2–H3"], "free_energy_at_25_C_kJ_per_mol": {"PBE0-D3(BJ)": 125.3, "r²SCAN-D4": 93.8, "LC-ωPBE-D3(BJ)": 176.4, "CCSD(T)": 126.7}, "energy_without_thermal_terms_by_ωB97M-V_kJ_per_mol": 97.8, "centre": "Ge2", "centre's_charge": 0.23, "centre's_neighbours": [{"atoms": "Ge2–H3", "group": "H, which leaves", "length_ang": 1.663, "bond_order": 0.61, "charge": 0.08}, {"atoms": "Ge2–Si1", "group": "SiH₃", "length_ang": 2.385, "bond_order": 1.0, "charge": 0.43, "angle_from_the_leaving_atom": 110}, {"atoms": "Ge2–O4", "group": "O(O)", "length_ang": 2.76, "bond_order": 0.19, "charge": -0.66, "hydrogen_bonds_accepted": 1, "angle_from_the_leaving_atom": 18}, {"atoms": "Ge2–H12", "group": "H", "length_ang": 1.547, "bond_order": 0.96, "charge": -0.08, "angle_from_the_leaving_atom": 106}, {"atoms": "Ge2–H13", "group": "H", "length_ang": 1.545, "bond_order": 0.96, "charge": -0.09, "angle_from_the_leaving_atom": 107}], "other_changing_bonds": [{"atoms": "H3–O4", "length_ang": 1.279, "bond_order": 0.34}, {"atoms": "O4–O5", "length_ang": 1.797, "bond_order": 0.61}], "other_imaginary_modes_counted_as_real_per_cm": ["11i"]}, {"point": "the products' complex", "molecules": "GeSiH₅O⁻ + 4 H₂O", "free_energy_at_25_C_kJ_per_mol": {"PBE0-D3(BJ)": -321.2, "r²SCAN-D4": -323.0, "LC-ωPBE-D3(BJ)": -319.4, "CCSD(T)": -328.1}, "energy_without_thermal_terms_by_ωB97M-V_kJ_per_mol": -384.8, "centre": "Ge2", "centre's_charge": 0.64, "centre's_neighbours": [{"atoms": "Ge2–H3", "group": "H(O), which leaves", "length_ang": 2.787, "bond_order": 0, "charge": 0.37}, {"atoms": "Ge2–Si1", "group": "SiH₃", "length_ang": 2.401, "bond_order": 0.96, "charge": 0.38}, {"atoms": "Ge2–O4", "group": "O", "length_ang": 1.782, "bond_order": 0.87, "charge": -0.96, "hydrogen_bonds_accepted": 2}, {"atoms": "Ge2–H12", "group": "H", "length_ang": 1.554, "bond_order": 0.92, "charge": -0.13}, {"atoms": "Ge2–H13", "group": "H", "length_ang": 1.554, "bond_order": 0.92, "charge": -0.13}]}], "barrier": {"at_25_C_kJ_per_mol": {"ωB97M-V": 151.1, "PBE0-D3(BJ)": 125.3, "r²SCAN-D4": 93.8, "LC-ωPBE-D3(BJ)": 176.4, "CCSD(T)": 126.7, "ωB97M-V in C-PCM": 158.6}, "range_over_the_methods_kJ_per_mol": 82.6, "that_range_as_percent_of_ωB97M-V's_barrier": 55, "by_ωB97M-V_it_runs": "from the separate reactants to saddle 1", "its_parts_by_ωB97M-V_kJ_per_mol": {"energy_in_a_vacuum": 95.3, "the_continuum": 2.6, "zero_point_energy": 0.8, "thermal_enthalpy": -1.8, "minus_T_times_entropy": 54.3}, "the_same_rise_by_the_structures'_B3LYP-D4_kJ_per_mol": 121.0}, "rates": [{"celsius": 25, "barrier_by_ωB97M-V_kJ_per_mol": 151.1, "log10_of_the_rate_per_second_with_1_mol_per_L_of_etchant": {"ωB97M-V": -13.7, "PBE0-D3(BJ)": -9.2, "r²SCAN-D4": -3.6, "LC-ωPBE-D3(BJ)": -18.1, "CCSD(T)": -9.4, "ωB97M-V in C-PCM": -15.0}, "log10_of_the_dilute_rate_constant_from_the_separate_reactants_by_ωB97M-V_L_per_mol_s": -13.7}, {"celsius": 80, "barrier_by_ωB97M-V_kJ_per_mol": 160.7, "log10_of_the_rate_per_second_with_1_mol_per_L_of_etchant": {"ωB97M-V": -10.9, "PBE0-D3(BJ)": -7.1, "r²SCAN-D4": -2.4, "LC-ωPBE-D3(BJ)": -14.7, "CCSD(T)": -7.3, "ωB97M-V in C-PCM": -12.0}}], "net_reaction": {"about": "That bond's reaction with the neutral reagent, between separate molecules in the continuum with no explicit water, each at 1 mol/L but for water, which is pure. The path's own products may differ from these, as by taking up water. Against eight measured equilibria, ωB97M-V's net reactions are 28 kJ/mol (109%) too favourable for the four in which HF replaces a borate's OH, and 6 (47%) off on average for the rest.", "smiles": "OO + [SiH3][GeH3] >> O + [OH][GeH2][SiH3]", "free_energy_at_25_C_kJ_per_mol": {"ωB97M-V": -351.4, "PBE0-D3(BJ)": -346.1, "r²SCAN-D4": -346.3, "LC-ωPBE-D3(BJ)": -351.9, "CCSD(T)": -360.5}, "energy_without_thermal_terms_by_ωB97M-V_kJ_per_mol": -367.7}, "starts_in_the_search": 10705, "doubts": ["Some of these results are doubtful; see the notes after them."], "series": ["Ge–H, with H or SiH₃ on the centre, in which what changes is the number of SiH₃ groups on the centre", "Ge(SiH₃)–H, with H or OH on the centre, in which what changes is the number of OH groups on the centre", "Ge(SiH₃)–H, with H or F on the centre, in which what changes is the number of F groups on the centre", "GeH₂(SiH₃)–H with each etchant"], "structures_ang": {"the separate cluster": ["Si -0.064 -1.006 -0.659", "Ge 0.063 0.990 0.649", "H -1.444 -1.201 -1.174", "H 0.865 -0.924 -1.816", "H 0.305 -2.189 0.162", "H -0.323 2.220 -0.197", "H 1.495 1.201 1.182", "H -0.896 0.911 1.854"], "the reactants' complex": ["Si 0.472 -0.346 -2.159", "Ge 2.351 -0.981 -0.828", "H 2.815 0.166 0.090", "O 0.138 -0.031 1.989", "O -1.283 -0.330 1.758", "O 0.375 2.291 0.329", "O -2.285 1.720 0.556", "O -1.322 -2.554 0.424", "H 0.143 -1.448 -3.102", "H -0.726 -0.058 -1.336", "H 0.806 0.861 -2.960", "H 3.532 -1.351 -1.754", "H 2.034 -2.210 0.044", "H -1.294 -1.684 0.956", "H -0.614 2.268 0.347", "H 0.310 0.738 1.400", "H -1.933 0.901 1.065", "H -2.763 2.247 1.213", "H 0.618 3.054 0.875", "H -1.374 -3.252 1.092"], "saddle 1": ["Si -2.275 0.177 -1.035", "Ge -1.300 2.195 -0.220", "H -0.227 1.867 1.008", "O 0.497 0.898 1.425", "O 1.644 -0.111 2.372", "O 1.248 -2.216 -1.253", "O 1.888 0.372 -0.749", "O 0.787 -2.549 1.535", "H -3.421 0.460 -1.941", "H -1.265 -0.610 -1.785", "H -2.767 -0.637 0.106", "H -2.356 3.150 0.385", "H -0.516 2.951 -1.316", "H 1.088 -1.660 1.863", "H 0.396 -2.218 -1.715", "H 1.468 -1.254 -1.138", "H 1.572 0.988 -1.427", "H 1.348 0.599 0.077", "H 0.917 -2.502 0.564", "H 1.274 0.101 3.243"], "the products' complex": ["Si -2.533 -0.114 -0.798", "Ge -1.106 1.373 0.433", "H 0.479 -0.778 1.224", "O 0.520 0.655 0.556", "O 0.424 -1.729 1.589", "O 0.591 -2.704 -1.034", "O 2.367 2.043 1.766", "O 1.419 -0.124 -1.758", "H -3.914 0.431 -0.916", "H -2.005 -0.330 -2.172", "H -2.617 -1.436 -0.122", "H -1.013 2.753 -0.277", "H -1.676 1.622 1.857", "H 1.242 -1.858 2.091", "H 0.881 -1.845 -1.418", "H 0.518 -2.493 -0.076", "H 1.641 1.522 1.284", "H 2.856 2.493 1.063", "H 1.066 0.224 -0.866", "H 0.860 0.295 -2.428"]}, "notes_on_the_results": {"doubts": ["The structures' own method gives a barrier 30 kJ/mol lower, so ωB97M-V's own saddle may lie elsewhere."]}, "run_times": ["search by a learned potential (OrbMol-v2) plus a model of solvation, 3 runs (12 to 20 atoms): 128 to 1,114 s each on 16 vCPUs (AMD EPYC).", "convergence of saddles, with the descents to their ends, by B3LYP-D4 in C-PCM water, in PySCF, 2 runs (20 atoms): 444 to 516 s each on 8 vCPUs (AMD EPYC).", "relaxation of the lowest candidates by B3LYP-D4 in C-PCM water, in PySCF, 2 runs (20 atoms): 290 to 1,135 s each on 8 vCPUs (AMD EPYC, Intel Xeon).", "search by a learned potential (OrbMol-v2) plus a model of solvation (20 atoms): 346 s on 32 vCPUs (AMD EPYC).", "vibrations by B3LYP-D4 in C-PCM water, in PySCF, 3 runs (20 atoms): 286 to 332 s each on 16 vCPUs (AMD EPYC, Intel Xeon).", "def2-TZVPD single points in PySCF, in four functionals in SMD water, and in ωB97M-V also in C-PCM and a vacuum, 10 runs (3 to 20 atoms): 18 to 469 s each on 4 vCPUs (AMD EPYC, Intel Xeon).", "search by a learned potential (OrbMol-v2) plus a model of solvation, 4 runs (3 to 9 atoms): 10 to 60 s each on 4 vCPUs (AMD EPYC).", "relaxation of the lowest candidates by B3LYP-D4 in C-PCM water, in PySCF, 6 runs (3 to 12 atoms): 14 to 139 s each on 4 vCPUs (AMD EPYC).", "vibrations by B3LYP-D4 in C-PCM water, in PySCF, 6 runs (3 to 12 atoms): 7 to 170 s each on 4 vCPUs (AMD EPYC).", "search by a learned potential (OrbMol-v2) plus a model of solvation, with no result as it stopped with an error: 42 s on 16 vCPUs (Intel Xeon)."]}